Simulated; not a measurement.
{"formula": "Mn3Ni7Ge2", "space_group": "I4/mmm", "property": "plasma frequency and Fermi velocity", "method": {"name": "r²SCAN", "program": "The DFT code and BoltzTraP2 26.3.1", "known_error": "In our tests on 28 metals, its plasma frequencies missed the measured ones by 13% in the median and were mostly too high, most of all in the magnets Fe and FeSn, at 1.7 and 2.6 times the measured."}, "notes": ["BoltzTraP2 interpolated the bands from 975 irreducible k-points. The sums over the Fermi surface are at 300 K, without spin–orbit coupling. The plasma frequency is Drude's, unscreened. All electrons are taken to have one mean free path λ, which isn't calculated. Correlations that make electrons heavier are left out.", "These are the figures of the magnetic order that is given, and can change much with that order.", "The remaining notes are on the crystal's structure and ground state.", "r²SCAN can give a metal moments that are too large, or that the real one lacks, and can choose the wrong order."], "values": {"plasma_frequency_eV": 4.24, "rms_fermi_velocity_1e5_m_per_s": 4.42, "resistivity_times_mean_free_path_1e-16_ohm_m2": 16.0, "lowest_plasma_frequency_eV": 3.68, "highest_plasma_frequency_eV": 4.5, "resistivity_times_mean_free_path_along_best_axis_1e-16_ohm_m2": 13.8, "resistivity_times_mean_free_path_along_worst_axis_1e-16_ohm_m2": 23.4, "spin_polarisation_of_current_percent": 89}, "structure": {"cell": {"a": 3.73, "c": 20.341}, "sites": [["Mn", "2a", 0, 0, 0], ["Mn", "4e", 0, 0, 0.1649], ["Ni", "2b", 0, 0, 0.5], ["Ni", "4d", 0, 0.5, 0.25], ["Ni", "8g", 0, 0.5, 0.0835], ["Ge", "4e", 0, 0, 0.3337]], "relaxed_in": "r²SCAN", "starting_structure": "a calculated one from the Alexandria database"}, "ground_state": {"method": "r²SCAN", "program": "dft", "energy_above_hull_meV_per_atom": 25, "magnetic_order": "ferromagnetic"}, "notes_on_the_results": {"notes": ["The plasma frequency is 4.50 eV in the ab plane and 3.68 along c, with a root mean square of 4.24.", "The resistivity times λ is 13.8 × 10⁻¹⁶ Ω m² in the ab plane and 23.4 along c, with a harmonic mean of 16.0.", "The mean plasma frequency is 4.12 eV for the majority spin and 0.99 eV for the minority spin, which add in squares. In these sums the two spins have 0.18 and 0.24 states per eV and atom, with root-mean-square velocities of 6.57 and 1.37 × 10⁵ m/s. With one relaxation time, the current's spin polarisation is 89%, in favour of the majority spin."]}, "run_times": {"this_property": ["r²SCAN single point with band energies, 9 runs (12 atoms, 675 k-points, spin-polarised): from 21 s (bands at 72 k-points) to 96 s (bands at 320 k-points) on 16 vCPUs, summing to 6.3 min.", "BoltzTraP2, band interpolation and Boltzmann transport, 4 runs (12 atoms): from 18 s (16 bands, 72 irreducible k-points) to 22 s (17 bands, 975 irreducible k-points) on 4 vCPUs, summing to 76 s.", "Together these used 1.8 vCPU-hours."]}}